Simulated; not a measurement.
{"formula": "AuSeO3", "space_group": "P-1", "property": "surface energy and band edges", "of": {"face": "(0 1 0)", "termination": "Se, with O at 0.10 Å beneath it as cut"}, "method": {"name": "r²SCAN+rVV10 on a slab, with HSE06 for the band edges that are marked so", "program": "dft", "known_error": "In our tests on ten faces, ionisation energies were on average 0.4 eV off in HSE06 and 0.8 in r²SCAN, and up to 1.1 and 1.7 too low (MgO), and seven faces' affinities 0.3 and 0.4 eV off on average, and up to 0.9 and 1.2; the surface energy is untested."}, "notes": ["Layers, chains or molecules can stay where the learned potential left them, with forces under the limit, so the outer atoms' moves are unsure.", "The cut breaks no bond between nearest neighbours.", "The slab is bare and stoichiometric. A learned potential (PET-OMat) chose its cut and starting positions, from which r²SCAN+rVV10 relaxed it, with its middle held. A reconstruction may have been missed.", "The remaining notes are on the crystal's structure and ground state.", "In our tests on compounds of Rh, Ir, Pd, Pt or Au with oxygen or a halogen, the gap in r²SCAN+rVV10 was typically 30 to 50% narrower than HSE06's, which may itself be too wide.", "With spin–orbit coupling a gap in r²SCAN+rVV10 is usually too narrow, so it needn't be nearer the real one than the gap without."], "caution": "The crystal's structure or ground state is in some doubt; see the notes after the results.", "values": {"surface_energy_J_per_m2": 0.24, "cleavage_energy_meV_per_A2": 29.8, "ionisation_energy_eV": 6.17, "electron_affinity_eV": 4.78, "ionisation_energy_hse06_eV": 6.68, "electron_affinity_hse06_eV": 4.4, "gap_at_face_eV": 1.39, "tensile_surface_stress_averaged_over_directions_N_per_m": 0.4, "outer_atoms_move_out_from_slab_middle_A": {"Se": -0.08}}, "structure": {"cell": {"a": 4.481, "b": 4.754, "c": 7.35, "alpha": 80.81, "beta": 79.92, "gamma": 87.64}, "sites": [["Au", "1a", 0, 0, 0], ["Au", "1b", 0, 0, 0.5], ["Se", "2i", 0.4573, 0.6063, 0.2477], ["O", "2i", 0.1781, 0.6284, 0.1081], ["O", "2i", 0.265, 0.663, 0.4571], ["O", "2i", 0.3893, 0.0554, 0.8208]], "relaxed_in": "r²SCAN+rVV10", "starting_structure": "a calculated one from the Alexandria database", "slab": {"atoms": 50, "thickness_A": 23.5, "surface_cell": {"a": 4.48, "b": 7.35, "gamma": 100.1}}}, "ground_state": {"method": "r²SCAN+rVV10", "program": "dft", "energy_above_hull_meV_per_atom": 33, "magnetic_order": "none"}, "notes_on_the_results": {"notes": ["The values leave out spin–orbit coupling, which takes the crystal's gap from 1.39 to 1.25 eV, and can move both band edges.", "The remaining notes are on the crystal's structure and ground state.", "The crystal's relaxation moved far from the starting structure.", "Learned potentials relaxed some other structures of this formula and put them higher, and DFT didn't calculate them, so one may still be lower."]}, "run_times": {"this_property": ["The learned potential PET-OMat, first guess at the structure, which DFT may not use (10 atoms): 13 s on 4 vCPUs (AMD EPYC).", "The learned potential PET-OMat, screening and relaxations of candidate slabs, 3 runs (at most 128 atoms): from 90 s (1 face) to 7.4 min (14 faces) on 16 vCPUs, summing to 11 min.", "r²SCAN+rVV10 relaxation in a fixed cell, 6 runs (cell with vacuum): from 25 s (50 atoms, 12 k-points, 3 steps) to 64 s (60 atoms, 8 k-points, 10 steps) on 16 vCPUs (AMD EPYC), summing to 4.6 min.", "r²SCAN+rVV10 single point, 9 runs: from 9 s (20 atoms, 60 k-points) to 50 s (80 atoms, 15 k-points, cell with vacuum) on 16 vCPUs (AMD EPYC), summing to 3.4 min.", "r²SCAN+rVV10 single point, 2 runs: 11 s (10 atoms, 90 k-points) and 15 s (30 atoms, 6 k-points, cell with vacuum) on 4 vCPUs (AMD EPYC).", "r²SCAN+rVV10 single point (10 atoms, 90 k-points): 12 s on 4 vCPUs (AMD EPYC).", "r²SCAN+rVV10 single point with band energies, 3 runs (15 k-points, cell with vacuum): from 53 s (50 atoms, bands at 35 k-points) to 1.9 min (80 atoms, bands at 26 k-points) on 16 vCPUs (AMD EPYC), summing to 3.8 min.", "r²SCAN+rVV10 single point with band energies, 2 runs (10 atoms, bands at 1 k-point): 9 s (60 k-points) and 13 s (108 k-points) on 4 vCPUs (AMD EPYC).", "HSE06 single point with band energies (10 atoms, 108 k-points, bands at 5 k-points): 33 s on 16 vCPUs (AMD EPYC).", "HSE06 single point, 3 runs (6 k-points, cell with vacuum): from 35 s (30 atoms) to 2.1 min (60 atoms) on 16 vCPUs (AMD EPYC), summing to 3.7 min.", "Together these used 7.4 vCPU-hours.", "These runs were for 3 cuts of its faces together."]}}